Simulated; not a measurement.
{"formula": "PbNpBO6", "space_group": "C2", "property": "effective masses", "method": {"name": "r²SCAN without spin–orbit coupling or phonons, as the bare bands' conductivity masses, averaged over each edge's carriers at 300 K", "program": "The DFT code and BoltzTraP2 26.3.1"}, "notes": ["A carrier's mass is the harmonic mean over directions.", "The distance to the next band is the least at one k-point, among the states within 0.1 eV of the edge.", "A density-of-states mass gives the effective density of states at 300 K, and can lie under the conductivity mass where a band isn't parabolic.", "Values are capped at 50 mₑ. A heavier mass is only rough, and the interpolation's noise can make it far too light.", "In reality an actinide's 5f bands are much changed by spin–orbit coupling and by correlation, which are left out, so the figures for any edge that is made of them are only a rough guide.", "Coordinates of k are in the reciprocal axes of the conventional cell.", "The remaining notes are on the crystal's structure and ground state.", "Where empty 5f levels set the gap, that in r²SCAN can be far narrower than a hybrid functional's, and we haven't tested it against measurement.", "With spin–orbit coupling a gap in r²SCAN is usually too narrow, so it needn't be nearer the real one than the gap without."], "caution": "Some of these results are doubtful; see the notes after them.", "structure": {"cell": {"a": 4.588, "b": 10.101, "c": 5.264, "beta": 96.22}, "sites": [["Pb", "2a", 0, 0, 0], ["Np", "2b", 0, 0.7274, 0.5], ["B", "2b", 0, 0.4552, 0.5], ["O", "4c", 0.1524, 0.5477, 0.3358], ["O", "4c", 0.2226, 0.3754, 0.6513], ["O", "4c", 0.2358, 0.7393, 0.7951]], "relaxed_in": "r²SCAN", "starting_structure": "a calculated one from the Alexandria database"}, "values": {"electron_mass_mₑ": 45, "electron_masses_by_direction_mₑ": {"at 2° from a": 24, "along b": "over 50", "at 2° from the normal to the ab plane": "over 50"}, "electron_density_of_states_mass_mₑ": 31, "effective_density_of_conduction_states_at_300_K_per_cm3": 4.2e+21, "conduction_bottom_at": "near k = (0.33, 0, 0.11)", "distance_to_the_next_conduction_band_eV": 0.19, "hole_mass_mₑ": 1.0, "hole_masses_by_direction_mₑ": {"at 12° from the normal to the ab plane": 0.59, "at 12° from a": 1.0, "along b": 5.3}, "hole_density_of_states_mass_mₑ": 1.5, "effective_density_of_valence_states_at_300_K_per_cm3": 4.5e+19, "valence_top_at": "zone-boundary point k = (0, 0, 0.5)", "distance_to_the_next_valence_band_eV": 0.6}, "ground_state": {"method": "r²SCAN", "program": "dft", "energy_above_hull_meV_per_atom": 126, "magnetic_order": "none"}, "notes_on_the_results": {"notes": ["Electrons, whose edge lies at a point near k = (0.33, 0, 0.11): 24.0 mₑ at 2° from a, 56 along b and 130 at 2° from the normal to the ab plane, with a harmonic mean of 44.7. Their density-of-states mass, with all bands and valleys, is 30.5 mₑ. At the edge's own wavevector, the next band lies 0.43 eV higher. Among the states within 0.1 eV of the edge, that vertical distance falls to about 0.19 eV.", "The gap of these bands, 0.79 eV, is well under HSE06's with spin–orbit coupling, 1.76, so their edges may be other states than the real ones, or have other shapes."], "on_the_method": {"known_error": "We have no test on bands as narrow as its electrons', whose masses depend strongly on the functional, and whose real carriers often hop as small polarons."}}, "run_times": {"this_property": ["r²SCAN single point with band energies, 2 runs (9 atoms, 200 k-points): 24 s (bands at 1 k-point) and 37 s (bands at 130 k-points) on 4 vCPUs (Intel Xeon).", "r²SCAN single point with band energies, 4 runs (9 atoms, 200 k-points): from 12 s (bands at 260 k-points) to 26 s (bands at 320 k-points) on 16 vCPUs (Intel Xeon), summing to 69 s.", "BoltzTraP2, band interpolation and Boltzmann transport (9 atoms, 3 bands, 553 irreducible k-points): 14 s on 4 vCPUs (Intel Xeon).", "Together these used 23 vCPU-minutes."]}}